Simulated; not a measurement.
{"material": "amorphous Sb₅₀Ga₁₃Ge₇S₃₀", "nominal_atomic_percent": {"Ga": 13.0, "Ge": 7.0, "S": 30.0, "Sb": 50.0}, "how_its_cells_were_made": "A learned potential (a NEP) cooled 6 melts of about 100 atoms (starting temperature 1200 K) at 0.7 K/ps, under 0.3 GPa, and another, PET-MAD, annealed them. VASP, in r²SCAN+rVV10 without spin, then relaxed each glass's atoms and volume at 0 K. The melts were cooled under a load, which was chosen to bring six trial glasses near their measured densities. So fast a quench leaves more disorder than a real glass has, and the composition may really crystallise or unmix.", "caution": "Some of these results are doubtful; see the notes after them.", "cell": "Number 1 of 6. One cell's values scatter about the glass's.", "atoms_in_the_cell": {"Ga": 13, "Ge": 7, "S": 29, "Sb": 49}, "structure": {"method": "A learned potential's quench, last relaxed in r²SCAN+rVV10 by our DFT code.", "cubic_cell_side_angstrom": 13.966, "positions_angstrom": {"Ga": [[0.75, 3.06, 3.64], [3.6, 0.81, 2.44], [2.31, 11.44, 6.87], [4.15, 6.94, 8.91], [0.97, 1.74, 0.34], [3.77, 7.64, 12.42], [4.37, 8.72, 2.2], [4.51, 8.47, 5.72], [2.85, 10.25, 10.05], [1.1, 8.28, 7.27], [1.81, 13.13, 11.98], [3.9, 10.98, 13.66], [0.68, 9.6, 12.75]], "Ge": [[8.88, 7.08, 11.71], [7.44, 13.83, 13.93], [8.79, 2.4, 11.03], [11.26, 9.09, 2.56], [2.14, 5.44, 5.18], [10.04, 0.39, 10.11], [13.81, 0.15, 5.6]], "S": [[2.09, 13.48, 5.67], [3.21, 1.96, 0.51], [0.5, 3.31, 12.62], [5.29, 10.63, 1.39], [5.62, 7.79, 3.89], [3.44, 11.94, 8.73], [0.33, 13.68, 13.58], [0.38, 10.39, 7.23], [2.34, 7.8, 5.37], [4.4, 9.72, 11.72], [3.96, 10.73, 5.38], [5.51, 8.4, 7.76], [4.35, 5.33, 7.33], [4.8, 7.19, 0.44], [2.22, 8.16, 9.28], [13.16, 13.52, 7.67], [0.95, 11.11, 11.05], [0.45, 5.35, 3.55], [12.44, 9.42, 13.09], [1.75, 10.56, 0.56], [13.53, 2.11, 2.02], [1.8, 4.17, 9.53], [4.62, 6.11, 10.97], [3.9, 13.02, 12.8], [13.77, 2.38, 5.63], [13.85, 6.41, 7.38], [3.05, 2.59, 3.94], [1.65, 0.69, 10.26], [1.47, 7.47, 12.53]], "Sb": [[6.24, 0.04, 2.52], [7.09, 2.77, 2.96], [10.43, 5.1, 8.83], [2.64, 2.67, 11.27], [8.76, 9.28, 6.05], [7.34, 11.11, 4.27], [11.54, 12.02, 0.12], [8.28, 0.71, 6.52], [4.31, 4.8, 3.55], [2.89, 3.34, 7.48], [11.4, 1.27, 7.93], [9.93, 2.24, 3.11], [7.26, 4.86, 10.92], [9.97, 0.51, 0.69], [5.91, 11.77, 6.67], [7.21, 3.03, 8.3], [10.52, 12.05, 11.4], [9.5, 12.98, 4.38], [10.56, 2.84, 13.05], [6.45, 1.39, 11.9], [5.49, 0.48, 5.84], [10.66, 4.72, 1.76], [4.88, 1.44, 8.56], [12.82, 3.47, 9.09], [8.76, 8.9, 9.69], [1.72, 8.92, 2.49], [7.26, 4.68, 5.95], [7.94, 8.28, 13.89], [9.38, 7.71, 3.82], [13.14, 12.96, 3.24], [9.94, 3.72, 5.9], [10.87, 11.19, 6.16], [12.79, 1.8, 11.41], [6.78, 3.75, 0.2], [11.61, 8.7, 9.95], [3.97, 4.69, 0.64], [11.37, 6.21, 11.39], [12.92, 10.22, 4.34], [2.09, 12.64, 3.24], [7.77, 6.42, 8.42], [0.95, 6.46, 1.05], [7.86, 11.52, 12.39], [8.02, 5.93, 1.69], [12.09, 7.37, 0.6], [11.58, 7.31, 7.37], [11.28, 5.8, 4.54], [9.4, 10.48, 1.3], [8.5, 12.71, 8.63], [6.26, 12.85, 10.39]]}}, "density": {"method": "The volume that VASP's r²SCAN+rVV10 gave after the learned potential's quench.", "known_error": "It was about 4% under the measured density in 32 chalcogenide glasses and films.", "g_per_cm3": 5.07}, "thermal_conductivity": {"method": "Calculated by the harmonic theory of Allen and Feldman, in r²SCAN+rVV10 without spin, by our plane-wave PAW DFT code. That relaxed the cell's atoms again at its volume, to 0.003 eV/Å, and found its force constants by perturbation theory, at 420 eV and Γ. They were interpolated to 4×4×4 wavevectors. The long-ranged forces of the Born charges are left out in this cell, where the filled and empty levels at that k-point, which may be a defect's, lie within 0.5 eV, and the levels there are smeared by 0.05 eV. A mode's diffusivity sums its couplings to the others by the heat flux, and we gave that sum's delta function a Gaussian's standard deviation of 0.45 meV, which is four spacings of the lower half of the modes. The modes have Bose–Einstein statistics, and the structure is frozen at every temperature. Anharmonicity, the long free paths of sound waves, any electrons' heat and a film's interfaces are left out.", "known_error": "It usually reads low, and it failed its check on changes. For about 35 chalcogenide glasses and films at room temperature, it gave a median of about 0.75 of the measured value, and 0.6 to 1.15 for eight in ten. Most bulk selenides read about 0.7, as did Ge₂Sb₂Te₅, the best-measured film, while one laboratory's films and two Te-rich glasses mostly read high. It followed the changes among bulk Ge–Ga–Se glasses, but among like tellurides it did worse than assuming none. Other temperatures are unchecked, and many such glasses soften or crystallise below 600 K.", "at_300_k_w_per_m_k": 0.178, "along_x_y_and_z_at_300_k_w_per_m_k": [0.127, 0.191, 0.216], "by_temperature_w_per_m_k": {"100 K": 0.156, "150 K": 0.168, "200 K": 0.173, "250 K": 0.176, "300 K": 0.178, "400 K": 0.18, "500 K": 0.181, "600 K": 0.181}}, "notes_on_the_results": {"caution": ["Some or all of this glass's cells have partly unmixed, into domains about as wide as a cell. So the values can depend on the cell's size, and needn't be a uniform glass's."]}, "run_times": ["r²SCAN+rVV10 relaxation, perturbation theory and Allen–Feldman sums in our DFT code (98 atoms): 2,369 s on 16 vCPUs (AMD EPYC)."]}